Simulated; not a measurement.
{"formula": "YCdIn", "space_group": "P6_3mc", "property": "relaxed structure and formation energy", "method": {"name": "r²SCAN", "program": "dft", "known_error": "On alloys and other crystals with few anions or none in our tests, it missed measured formation enthalpies by 0.05 eV per atom and volumes by 1.5% on average. Its competing phases and elements may have used any of our builds. Put on one zero, their energies agreed within 0.13 meV per atom in nine of ten, but about one magnetic run in fifty ended in another state."}, "notes": ["A learned potential took the relaxation's first steps, and DFT finished it. No distortion of lower symmetry was looked for, except any that an order of spins or orbitals brings, so the crystal may be unstable against one.", "The hull is built from a list of measured and predicted phases of these elements, in the same method. Most of those were relaxed by a learned potential and then loosely by DFT, which in a few left the potential's cell as it was.", "In our tests the cohesive energies of 22 transition metals missed by 0.4 eV per atom on average, and a compound carries its elements' errors in proportion.", "The states at the Fermi level are averaged over about 0.1 eV.", "The formation energy is relative to hcp Y (ferromagnetic in r²SCAN, unlike the real metal; the moments lower that metal by about 40 meV per Y atom), hcp Cd and tetragonal In."], "values": {"formation_energy_eV_per_atom": -0.559, "energy_above_hull_meV_per_atom": 0, "cohesive_energy_eV_per_atom": 3.09, "band_gap_eV": 0.0, "states_at_fermi_level_per_eV_per_atom": 0.15, "unenhanced_sommerfeld_coefficient_mJ_per_K2_per_mol_of_atoms": 0.36, "density_g_per_cm3": 6.99, "volume_Å3_per_atom": 25.02, "magnetic_order": "none", "dimensions_of_bonding": 3, "is_polar": true, "nearest_neighbours_Å": {"Cd–In": 2.85, "Y–Cd": 3.16}, "neighbours": {"Y": "6 Cd (3 at 3.16 and 3 at 3.56 Å), 6 In (3 at 3.20 and 3 at 3.51 Å) and 2 Y at 3.73 Å", "Cd": "4 In (3 at 2.85 and 1 at 3.09 Å) and 6 Y (3 at 3.16 and 3 at 3.56 Å)", "In": "4 Cd (3 at 2.85 and 1 at 3.09 Å) and 6 Y (3 at 3.20 and 3 at 3.51 Å)"}, "lowest_mixture_of_other_formulas": [{"formula": "Y3Cd4In2", "space_group": "C2/m", "share_of_atoms": 0.692, "formation_energy_eV_per_atom": -0.481, "structure_is_from": "Alexandria"}, {"formula": "Y3In5", "space_group": "Pnma", "share_of_atoms": 0.205, "formation_energy_eV_per_atom": -0.621, "structure_is_from": "the Materials Project"}, {"formula": "YCdIn2", "space_group": "P4/mmm", "share_of_atoms": 0.103, "formation_energy_eV_per_atom": -0.498, "structure_is_from": "Alexandria"}], "energy_above_that_mixture_meV_per_atom": -47}, "structure": {"cell": {"a": 4.819, "c": 7.463}, "sites": [["Y", "2a", 0, 0, 0], ["Cd", "2b", "1/3", "2/3", 0.2018], ["In", "2b", "1/3", "2/3", 0.7875]], "relaxed_in": "r²SCAN", "before_relaxation": {"source": "a guess, made by putting other elements into another crystal's structure, and relaxing or resizing it with learned potentials", "space_group": "P6_3mc", "cell": {"a": 4.807, "c": 7.458}, "sites": [["Y", "2a", 0, 0, 0], ["Cd", "2b", "1/3", "2/3", 0.2038], ["In", "2b", "1/3", "2/3", 0.7808]]}}, "notes_on_the_results": {"notes": ["Learned potentials relaxed some other structures of this formula and put them higher, and DFT didn't calculate them, so one may still be lower. The nearest are in space groups P-6m2 and P-3m1, and are estimated to lie about 10 and 50 meV per atom higher.", "The relaxed crystal is itself among the listed phases, one built by analogy with a form of DyZnIn.", "No lower state came from starting with parallel spins.", "Its electrons could fill whole bands, but these overlap the next by at least 0.91 eV."]}, "run_times": {"relaxation_and_ground_state": ["The learned potential PET-MAD, first guess at the structure, which DFT may not use (6 atoms): 7 s on 4 vCPUs (Intel Xeon).", "r²SCAN single point, 5 runs (6 atoms): from 10 s (320 k-points, light settings) to 18 s (320 k-points, spin-polarised, light settings) on 4 vCPUs (Intel Xeon), summing to 70 s.", "r²SCAN relaxation (6 atoms, 320 k-points, 5 steps): 20 s on 4 vCPUs (Intel Xeon).", "r²SCAN single point with band energies (6 atoms, 384 k-points, bands at 138 k-points): 34 s on 4 vCPUs (Intel Xeon).", "Together these used 8.7 vCPU-minutes."]}}